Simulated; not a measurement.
{"series": "Permittivity and gap: perovskite SrHfO₃ with 1 M for Hf and 1 F for O in 8 formula units, in the lowest arrangement found, stress-free", "what_changes": "M", "about": "These values are gathered from the members' own records, and the series may have further members that aren't given here. A pair of members is compared in the methods that have both. The methods disagree on it if two put it in opposite orders, each by more than any stated margin, and it's otherwise too close to tell if one is within that margin. Signs are counted likewise. A percentage is null where the mean size is within the margin. Agreement between methods doesn't show that they're right.", "quantities": [{"quantity": "1000 over the mean static permittivity", "methods_and_checks": ["DFT in VASP at 0 K, in small ordered cells, from structures that the learned potential PET-MAD proposed. Each functional has its own relaxations. A ferroelectric cell's permittivity is that of one frozen domain. So a dopant or strain that makes it more polar can lower it here, and yet raise it at room temperature, by bringing the Curie point nearer. No such permittivity has a check against measurements. Of the checks against measurements that bear on such cells, r²SCAN+rVV10 passed 2 and missed 1, as the members' records say. It missed the check of changes with doping and alloying. A doped cell is one arrangement in one shape of cell, either of which can decide the sign of a change."], "members": [{"member": "Al", "note": "By formal charges, its ions' shifts give a polarisation in µC/cm² of 2 in r²SCAN+rVV10, 2.3 in PBEsol and 2.4 in the LDA.", "r²SCAN+rVV10": 35.7, "PBEsol": 33.9, "LDA": 36.4}, {"member": "Ga", "note": "By formal charges, its ions' shifts give a polarisation in µC/cm² of 1.2 in r²SCAN+rVV10, 1.2 in PBEsol and 1.3 in the LDA.", "r²SCAN+rVV10": 38.5, "PBEsol": 35.8, "LDA": 38.4}, {"member": "In", "note": "By formal charges, its ions' shifts give a polarisation in µC/cm² of 1.4 in r²SCAN+rVV10, 1.4 in PBEsol and 1.4 in the LDA.", "r²SCAN+rVV10": 40.7, "PBEsol": 37.6, "LDA": 40.6}, {"member": "Sc", "note": "By formal charges, its ions' shifts give a polarisation in µC/cm² of 1.5 in r²SCAN+rVV10, 1.5 in PBEsol and 1.6 in the LDA.", "r²SCAN+rVV10": 39.1, "PBEsol": 36.1, "LDA": 38.9}, {"member": "Y", "note": "By formal charges, its ions' shifts give a polarisation in µC/cm² of 1.3 in r²SCAN+rVV10, 1.3 in PBEsol and 1.3 in the LDA.", "r²SCAN+rVV10": 37.5, "PBEsol": 34.5, "LDA": 37.3}], "agreement": {"margin": 0.5, "all methods": {"on_each_member's_sign": {"agree": 5, "disagree": 0}, "on_each_pair's_order": {"agree": 9, "disagree": 0, "too_close_to_tell": 1}}, "PBEsol against r²SCAN+rVV10": {"on_each_member's_sign": {"agree": 5, "disagree": 0}, "on_each_pair's_order": {"agree": 9, "disagree": 0, "too_close_to_tell": 1}, "mean_difference": -2.72, "mean_absolute_difference_as_percent_of_the_mean_size": 7.1, "mean_absolute_difference_in_changes_between_members_as_percent_of_their_mean_size": 25.0}, "LDA against r²SCAN+rVV10": {"on_each_member's_sign": {"agree": 5, "disagree": 0}, "on_each_pair's_order": {"agree": 9, "disagree": 0, "too_close_to_tell": 1}, "mean_difference": 0.02, "mean_absolute_difference_as_percent_of_the_mean_size": 0.7, "mean_absolute_difference_in_changes_between_members_as_percent_of_their_mean_size": 16.4}}}, {"quantity": "the permittivity between fields of ±1 MV/cm along the most polarisable axis", "methods_and_checks": ["DFT in VASP at 0 K, in small ordered cells, from structures that the learned potential PET-MAD proposed. Each functional has its own relaxations. For such cells it has no check against measurements. A doped cell is one arrangement in one shape of cell, either of which can decide the sign of a change."], "members": [{"member": "Al", "r²SCAN+rVV10": 29.9, "PBEsol": 32.2, "LDA": 29.9}, {"member": "Ga", "r²SCAN+rVV10": 27.6, "PBEsol": 30.5, "LDA": 28.4}, {"member": "In", "r²SCAN+rVV10": 26.2, "PBEsol": 29.3, "LDA": 27.0}, {"member": "Sc", "r²SCAN+rVV10": 26.3, "PBEsol": 29.2, "LDA": 27.0}, {"member": "Y", "r²SCAN+rVV10": 29.0, "PBEsol": 32.4, "LDA": 29.9}], "agreement": {"margin": 0.9, "all methods": {"on_each_member's_sign": {"agree": 5, "disagree": 0}, "on_each_pair's_order": {"agree": 8, "disagree": 0, "too_close_to_tell": 2}}, "PBEsol against r²SCAN+rVV10": {"on_each_member's_sign": {"agree": 5, "disagree": 0}, "on_each_pair's_order": {"agree": 8, "disagree": 0, "too_close_to_tell": 2}, "mean_difference": 2.92, "mean_absolute_difference_as_percent_of_the_mean_size": 10.5, "mean_absolute_difference_in_changes_between_members_as_percent_of_their_mean_size": 23.8}, "LDA against r²SCAN+rVV10": {"on_each_member's_sign": {"agree": 5, "disagree": 0}, "on_each_pair's_order": {"agree": 8, "disagree": 0, "too_close_to_tell": 2}, "mean_difference": 0.64, "mean_absolute_difference_as_percent_of_the_mean_size": 2.3, "mean_absolute_difference_in_changes_between_members_as_percent_of_their_mean_size": 18.8}}}, {"quantity": "the gap, in eV", "methods_and_checks": ["DFT in VASP at 0 K, in small ordered cells, from structures that the learned potential PET-MAD proposed. Each functional has its own relaxations, but for the hybrids and any G₀W₀, which are on the r²SCAN+rVV10 structures. Of the checks against measurements that bear on such cells, HSE06 passed 1 and missed none, as the members' records say. A doped cell is one arrangement in one shape of cell, either of which can decide the sign of a change."], "members": [{"member": "Al", "r²SCAN+rVV10": 4.57, "PBEsol": 4.05, "LDA": 4.07, "HSE06": 5.65, "dielectric-dependent hybrid": 6.25}, {"member": "Ga", "r²SCAN+rVV10": 4.72, "PBEsol": 4.18, "LDA": 4.19, "HSE06": 5.81, "dielectric-dependent hybrid": 6.4}, {"member": "In", "r²SCAN+rVV10": 4.55, "PBEsol": 4.0, "LDA": 3.94, "HSE06": 5.6, "dielectric-dependent hybrid": 6.19}, {"member": "Sc", "r²SCAN+rVV10": 4.7, "PBEsol": 4.13, "LDA": 4.09, "HSE06": 5.81, "dielectric-dependent hybrid": 6.38}, {"member": "Y", "r²SCAN+rVV10": 4.56, "PBEsol": 3.97, "LDA": 3.92, "HSE06": 5.68, "dielectric-dependent hybrid": 6.27}], "agreement": {"margin": 0.02, "all methods": {"on_each_member's_sign": {"agree": 5, "disagree": 0}, "on_each_pair's_order": {"agree": 5, "disagree": 2, "too_close_to_tell": 3}}, "PBEsol against r²SCAN+rVV10": {"on_each_member's_sign": {"agree": 5, "disagree": 0}, "on_each_pair's_order": {"agree": 6, "disagree": 0, "too_close_to_tell": 4}, "mean_difference": -0.554, "mean_absolute_difference_as_percent_of_the_mean_size": 12.0, "mean_absolute_difference_in_changes_between_members_as_percent_of_their_mean_size": 35.4}, "LDA against r²SCAN+rVV10": {"on_each_member's_sign": {"agree": 5, "disagree": 0}, "on_each_pair's_order": {"agree": 5, "disagree": 0, "too_close_to_tell": 5}, "mean_difference": -0.578, "mean_absolute_difference_as_percent_of_the_mean_size": 12.5, "mean_absolute_difference_in_changes_between_members_as_percent_of_their_mean_size": 75.0}, "HSE06 against r²SCAN+rVV10": {"on_each_member's_sign": {"agree": 5, "disagree": 0}, "on_each_pair's_order": {"agree": 6, "disagree": 0, "too_close_to_tell": 4}, "mean_difference": 1.09, "mean_absolute_difference_as_percent_of_the_mean_size": 23.6, "mean_absolute_difference_in_changes_between_members_as_percent_of_their_mean_size": 35.4}, "dielectric-dependent hybrid against r²SCAN+rVV10": {"on_each_member's_sign": {"agree": 5, "disagree": 0}, "on_each_pair's_order": {"agree": 6, "disagree": 0, "too_close_to_tell": 4}, "mean_difference": 1.68, "mean_absolute_difference_as_percent_of_the_mean_size": 36.3, "mean_absolute_difference_in_changes_between_members_as_percent_of_their_mean_size": 29.2}}}]}